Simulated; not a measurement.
{"formula": "PtTe", "space_group": "R-3m", "property": "shifts of the vibrations at Γ with pressure", "method": {"name": "harmonic modes at Γ, from force constants by displacements in r²SCAN+rVV10, in cells with 2% less and more volume, with the shape and atoms relaxed", "program": "The DFT code, with our own scripts for the modes and their slopes", "known_error": "In our only test on a metal, Sb, the slope was nearly twice the measured one, while in 14 insulators without moments, half of 62 measured slopes, all under 10 cm⁻¹ per GPa, were met within 0.4."}, "notes": ["A Grüneisen parameter is −d ln ν/d ln V, and a slope is that times the frequency over the bulk modulus, both at zero pressure and 0 K.", "In our tests, two codes' Grüneisen parameters differed by up to 0.15 for lines above 170 cm⁻¹, and mostly by up to 0.4 for those from 90 to 150, and none under 90 was compared. For a line near 90 cm⁻¹ that pressure softens fast, they were −5.9 and −4.4.", "The k-points can move a metal's low modes far: in our tests a denser mesh raised one by half in one metal, and made a large imaginary one real in another.", "The values leave out spin–orbit coupling."], "caution": "Some of these results are doubtful; see the notes after them.", "values": {"highest_mode_slope_cm-1_per_GPa": 2.5, "highest_mode_gruneisen_parameter": 0.82, "least_gruneisen_parameter_of_modes_from_50_cm-1": 0.45, "modes": [{"frequency_cm-1": 89, "symmetry": "Eg", "allowed_in": "Raman", "gruneisen_parameter": 1.0, "slope_cm-1_per_GPa": 1.4, "kinetic_energy_and_motion": "Te 63%, Pt 37%"}, {"frequency_cm-1": 118, "symmetry": "A1g", "allowed_in": "Raman", "gruneisen_parameter": 1.5, "slope_cm-1_per_GPa": 3.0, "kinetic_energy_and_motion": "Pt 53%, Te 47%"}, {"frequency_cm-1": 151, "symmetry": "A2u", "allowed_in": "infrared", "gruneisen_parameter": 0.7, "slope_cm-1_per_GPa": 1.8, "kinetic_energy_and_motion": "Te 60%, Pt 40%"}, {"frequency_cm-1": 159, "symmetry": "Eu", "allowed_in": "infrared", "gruneisen_parameter": 0.7, "slope_cm-1_per_GPa": 1.9, "kinetic_energy_and_motion": "Te 60%, Pt 40%; stretches Pt–Te"}, {"frequency_cm-1": 171, "symmetry": "A1g", "allowed_in": "Raman", "gruneisen_parameter": 0.45, "slope_cm-1_per_GPa": 1.3, "kinetic_energy_and_motion": "Te 53%, Pt 47%"}, {"frequency_cm-1": 179, "symmetry": "Eg", "allowed_in": "Raman", "gruneisen_parameter": 0.82, "slope_cm-1_per_GPa": 2.5, "kinetic_energy_and_motion": "Pt 63%, Te 37%; stretches Pt–Te"}], "bulk_modulus_GPa": 59, "percent_change_of_axes_for_1_percent_of_volume": {"a": 0.13, "c": 0.74}}, "structure": {"cell": {"a": 3.964, "c": 20.212}, "sites": [["Pt", "6c", 0, 0, 0.1301], ["Te", "6c", 0, 0, 0.4024]], "relaxed_in": "r²SCAN+rVV10", "starting_structure": "a measured one from the Crystallography Open Database"}, "ground_state": {"method": "r²SCAN+rVV10", "program": "dft", "energy_above_hull_meV_per_atom": 0, "magnetic_order": "none"}, "notes_on_the_results": {"notes": ["If it's really a metal, free electrons largely hide the infrared lines.", "A separate calculation of its harmonic spectrum, by frozen waves, found no imaginary mode at its own wavevectors.", "The remaining notes are on the crystal's structure and ground state.", "Learned potentials relaxed some other structures of this formula and put them higher, and DFT didn't calculate them, so one may still be lower."]}, "run_times": {"this_property": ["r²SCAN+rVV10 relaxation in a fixed cell, 7 runs (4 atoms, 2,704 k-points): from 9 s (1 step) to 17 s (4 steps) on 16 vCPUs (AMD EPYC), summing to 77 s.", "r²SCAN+rVV10 finite-difference Γ-point phonons with their ground state, 3 runs (4 atoms, 2,704 k-points): 89 s to 1.9 min each on 16 vCPUs (AMD EPYC), summing to 5.0 min.", "Together these used 1.7 vCPU-hours."]}}